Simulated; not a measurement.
{"formula": "V12CuAl3", "space_group": "Pmmm", "property": "electric field gradients and quadrupole couplings", "method": {"name": "r²SCAN", "program": "dft", "known_error": "In our tests on 74 crystals, none a known magnet or with a U, 83 quadrupole couplings lay typically 10% from the measured ones, but small ones can be far off, and in four salts with nearly degenerate d orbitals Fe's Mössbauer splittings were mostly 1.6 to 3 times too large."}, "notes": ["The gradients are for atoms at rest. Vzz is the tensor's principal value of largest size. A coupling is the size of eQVzz/h, for the isotope's tabulated quadrupole moment Q (Stone, IAEA, INDC(NDS)-0833, 2021). A site's number counts its element's sites in the structure's order.", "The gradients are those of the magnetic state, whose order, uneven filling of the orbitals or slight distortion can give a site a gradient or an asymmetry that the structure's symmetry forbids. Where it makes a site's atoms differ, the largest is given. An NQR line leaves out the hyperfine field of that order, which would split it.", "The remaining notes are on the crystal's structure and ground state.", "r²SCAN can give a metal moments that are too large, or that the real one lacks, and can choose the wrong order."], "caution": "Some of these results are doubtful; see the notes after them.", "structure": {"cell": {"a": 4.773, "b": 4.781, "c": 9.566}, "sites": [["V", "2m", 0, 0.2535, 0], ["V", "2n", 0, 0.2479, 0.5], ["V", "2s", 0.5, 0, 0.1188], ["V", "2s", 0.5, 0, 0.3692], ["V", "4x", 0.251, 0.5, 0.2467], ["Cu", "1f", 0.5, 0.5, 0], ["Al", "1h", 0.5, 0.5, 0.5], ["Al", "2q", 0, 0, 0.2498]], "relaxed_in": "r²SCAN", "starting_structure": "a calculated one from the Alexandria database"}, "values": {"sites": {"V1": {"Vzz_1e21_V_per_m2": 2.1, "asymmetry": 0.61, "isotope": "51V", "quadrupole_coupling_size_MHz": 2.64, "highest_NQR_line_MHz": 0.543}, "V2": {"Vzz_1e21_V_per_m2": 4.23, "asymmetry": 0.11, "isotope": "51V", "quadrupole_coupling_size_MHz": 5.32, "highest_NQR_line_MHz": 1.14}, "V3": {"Vzz_1e21_V_per_m2": 4.16, "asymmetry": 0.31, "isotope": "51V", "quadrupole_coupling_size_MHz": 5.23, "highest_NQR_line_MHz": 1.11}, "V4": {"Vzz_1e21_V_per_m2": 1.97, "asymmetry": 0.49, "isotope": "51V", "quadrupole_coupling_size_MHz": 2.48, "highest_NQR_line_MHz": 0.518}, "V5": {"Vzz_1e21_V_per_m2": 3.27, "asymmetry": 0.1, "isotope": "51V", "quadrupole_coupling_size_MHz": 4.12, "highest_NQR_line_MHz": 0.881}, "Cu": {"Vzz_1e21_V_per_m2": -0.05, "asymmetry": 0.25, "Vzz_axis": "along a", "isotope": "63Cu", "quadrupole_coupling_size_MHz": 0.245, "highest_NQR_line_MHz": 0.124}, "Al1": {"Vzz_1e21_V_per_m2": -0.19, "asymmetry": 0.25, "isotope": "27Al", "quadrupole_coupling_size_MHz": 0.684, "highest_NQR_line_MHz": 0.203}, "Al2": {"Vzz_1e21_V_per_m2": -0.24, "asymmetry": 0.46, "isotope": "27Al", "quadrupole_coupling_size_MHz": 0.84, "highest_NQR_line_MHz": 0.243}}}, "ground_state": {"method": "r²SCAN", "program": "dft", "energy_above_hull_meV_per_atom": 84, "magnetic_order": "antiferromagnetic"}, "notes_on_the_results": {"notes": ["At Cu, a coarser mesh of k-points changes the gradient by 60%.", "By Löwdin's projections, Cu's d orbitals hold 9.57 electrons, and dxy + dx²−y² − (dxz + dyz)/2 − dz² is 0.00, with z along the axis of Vzz. These counts move charge from anions to cations, so they compare only between sites with like neighbours, and to about 0.03 electron. A positive imbalance makes Vzz more positive, but uneven p orbitals, which aren't counted, often outweigh it.", "At V1, V2, V3, V4, V5, Al1 and Al2, a coarser mesh of k-points may change the gradient by up to a quarter, or by 0.04 × 10²¹ V/m² where it is small.", "The remaining notes are on the crystal's structure and ground state.", "In its magnetic order, a distortion shifts atoms by up to 0.03 Å, which is averaged out in the structure that is given."]}, "run_times": {"this_property": ["r²SCAN single point with electric field gradients, 2 runs (32 atoms, spin-polarised): 9.4 min (108 k-points) and 9.7 min (224 k-points) on 16 vCPUs (Intel Xeon).", "r²SCAN single point (32 atoms, 224 k-points, spin-polarised): 14 min on 16 vCPUs (Intel Xeon).", "Together these used 8.8 vCPU-hours."]}}